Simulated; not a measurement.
{"material": "amorphous Dy₀.₈Zr₀.₂O₁.₆ on 4H-SiC", "family": "amorphous insulators on GaN and silicon carbide", "design": {"channel": "4H-SiC", "host": "Dy", "guest": "Zr", "share": 0.2, "nitrogen": 0}, "what": "one periodic stack of partly crystallised Dy₀.₈Zr₀.₂O₁.₆ and 4H-SiC(0001), with two interfaces", "formula": "Dy28Zr7C120H24O68Si120", "method": "Quenched from the melt with the learned potential PET-MAD, and partly relaxed in r²SCAN (our DFT code) with the channel's inner planes held. The barriers use this stack's line-up, HSE06 edges for the channel, and dielectric-dependent PBE0 edges for the vibrating glass. The channel is two mirrored halves, whose backs are capped with hydrogen and face each other across a gap.", "check_against_measurements": {"summary": "Barriers for holes were compared with 18 photoemission values from three groups, mostly of simple oxides on GaN. A change of insulator within one group's values was 0.63 eV off, against 1.03 eV for predicting no change, but among the metal oxides alone it was hardly better than predicting no change. Barriers for electrons failed the same check (1.6 eV off, no better than no change), and oxynitrides, the interface's own dipole and the other properties are unchecked.", "properties": {"barrier for holes": {"bar": "missed, with an error in a change of 0.63 eV, where 0.5 was allowed and predicting no change gives 1.03", "least_change_taken_as_resolved": "0.65 eV"}}, "failed": {"barrier for electrons": "an error in a change of 1.63 eV, against a bar of 0.50 and 1.60 for predicting no change"}}, "known_limit": "Against 12 measured cases on GaN and SiC, ten of this method's conduction edges were within about 0.8 eV, as often high as low. MgO's was about 3 eV too low, and that of an oxide of Al and Ti 1.5 eV too high. So a change in the barrier for electrons between insulators was no better than predicting none. Where our DFT code holds a lanthanide's 4f shell in the core, it uses pslibrary's PAW files with an added f projector. That projector was set by agreement with VASP, so a repeat in VASP isn't wholly independent.", "caveats": ["The learned potential treated Dy as Y. DFT has Dy with its 4f shell in the core, so the edges leave out any 4f levels.", "By our own rule, a cell is partly crystallised if its cations' strongest Bragg peak is over half a perfect crystal's. Glassy ones have 0.15 to 0.4 of it, and some lie between.", "The hybrid's gaps of these glasses can miss those of real films by about 2 eV either way. Silica's is 9.9 eV against a measured 8.9 (Afanas'ev and Stesmans, 2000), and MgO's barriers on GaN are 2.3 eV for holes and 0.1 for electrons, against a measured 1.2 and 2.8 (Supardan and colleagues, 2019)."], "caution": "Some of these results are doubtful; see the notes after them.", "quench_ps": 13.8, "partly_crystallised": true, "strongest_bragg_peak_of_the_cations": 0.603, "barriers_ev": {"electrons": 0.587, "holes": 2.143}, "r2scan_gap_at_one_k_point_ev": 1.809, "largest_force_left_ev_angstrom": 0.097, "structure_from_learned_potential": {"lattice_angstrom": [[9.228, 5.328, 0.0], [-9.228, 5.328, 0.0], [0.0, 0.0, 45.05]], "sites_fractional": [["Si", 0.9989, 0.4969, 0.6069], ["Si", 0.1647, 0.8277, 0.6086], ["Si", 0.9983, 0.9969, 0.6008], ["Si", 0.1632, 0.3292, 0.6105], ["Si", 0.3303, 0.6598, 0.6103], ["Si", 0.3356, 0.1615, 0.611], ["Si", 0.4941, 0.4915, 0.6095], ["Si", 0.6604, 0.8284, 0.6101], ["Si", 0.5001, 0.0001, 0.6088], ["Si", 0.6639, 0.3334, 0.6073], ["Si", 0.8277, 0.6674, 0.6087], ["Si", 0.8332, 0.1691, 0.6093], ["C", 0.1668, 0.6636, 0.5943], ["C", 0.3315, 0.997, 0.5949], ["C", 0.1681, 0.164, 0.5961], ["C", 0.3297, 0.4944, 0.5951], ["C", 0.497, 0.8305, 0.5954], ["C", 0.495, 0.3279, 0.5943], ["C", 0.6602, 0.6632, 0.595], ["C", 0.8298, 0.997, 0.5955], ["C", 0.6665, 0.1666, 0.5944], ["C", 0.8319, 0.5011, 0.5943], ["C", 0.9982, 0.8303, 0.594], ["C", 0.9996, 0.33, 0.5941], ["Si", 0.1676, 0.6663, 0.5526], ["Si", 0.3336, 0.9999, 0.5529], ["Si", 0.1682, 0.1673, 0.5524], ["Si", 0.3325, 0.4994, 0.5532], ["Si", 0.4988, 0.8321, 0.5532], ["Si", 0.4988, 0.3321, 0.5526], ["Si", 0.6645, 0.6656, 0.553], ["Si", 0.8318, 0.9993, 0.5522], ["Si", 0.6667, 0.167, 0.5526], ["Si", 0.8328, 0.5001, 0.5525], ["Si", 0.9997, 0.8322, 0.5517], ["Si", 0.0002, 0.3331, 0.5526], ["C", 0.1667, 0.5, 0.5386], ["C", 0.3333, 0.8333, 0.5386], ["C", 0.1667, 1.0, 0.5386], ["C", 0.3333, 0.3333, 0.5386], ["C", 0.5, 0.6667, 0.5386], ["C", 0.5, 0.1667, 0.5386], ["C", 0.6667, 0.5, 0.5386], ["C", 0.8333, 0.8333, 0.5386], ["C", 0.6667, 1.0, 0.5386], ["C", 0.8333, 0.3333, 0.5386], ["C", 0.0, 0.6667, 0.5386], ["C", 0.0, 0.1667, 0.5386], ["Si", 0.1667, 0.5, 0.4965], ["Si", 0.3333, 0.8333, 0.4965], ["Si", 0.1667, 1.0, 0.4965], ["Si", 0.3333, 0.3333, 0.4965], ["Si", 0.5, 0.6667, 0.4965], ["Si", 0.5, 0.1667, 0.4965], ["Si", 0.6667, 0.5, 0.4965], ["Si", 0.8333, 0.8333, 0.4965], ["Si", 0.6667, 1.0, 0.4965], ["Si", 0.8333, 0.3333, 0.4965], ["Si", 0.0, 0.6667, 0.4965], ["Si", 0.0, 0.1667, 0.4965], ["C", 0.1667, 0.6667, 0.4825], ["C", 0.3333, 0.0, 0.4825], ["C", 0.1667, 0.1667, 0.4825], ["C", 0.3333, 0.5, 0.4825], ["C", 0.5, 0.8333, 0.4825], ["C", 0.5, 0.3333, 0.4825], ["C", 0.6667, 0.6667, 0.4825], ["C", 0.8333, 0.0, 0.4825], ["C", 0.6667, 0.1667, 0.4825], ["C", 0.8333, 0.5, 0.4825], ["C", 0.0, 0.8333, 0.4825], ["C", 0.0, 0.3333, 0.4825], ["Si", 0.1667, 0.6667, 0.4406], ["Si", 0.3333, 0.0, 0.4406], ["Si", 0.1667, 0.1667, 0.4406], ["Si", 0.3333, 0.5, 0.4406], ["Si", 0.5, 0.8333, 0.4406], ["Si", 0.5, 0.3333, 0.4406], ["Si", 0.6667, 0.6667, 0.4406], ["Si", 0.8333, 0.0, 0.4406], ["Si", 0.6667, 0.1667, 0.4406], ["Si", 0.8333, 0.5, 0.4406], ["Si", 0.0, 0.8333, 0.4406], ["Si", 0.0, 0.3333, 0.4406], ["C", 1.0, 0.5, 0.4268], ["C", 0.1667, 0.8333, 0.4268], ["C", 0.0, 0.0, 0.4268], ["C", 0.1667, 0.3333, 0.4268], ["C", 0.3333, 0.6667, 0.4268], ["C", 0.3333, 0.1667, 0.4268], ["C", 0.5, 0.5, 0.4268], ["C", 0.6667, 0.8333, 0.4268], ["C", 0.5, 1.0, 0.4268], ["C", 0.6667, 0.3333, 0.4268], ["C", 0.8333, 0.6667, 0.4268], ["C", 0.8333, 0.1667, 0.4268], ["Si", 1.0, 0.5, 0.3847], ["Si", 0.1667, 0.8333, 0.3847], ["Si", 0.0, 0.0, 0.3847], ["Si", 0.1667, 0.3333, 0.3847], ["Si", 0.3333, 0.6667, 0.3847], ["Si", 0.3333, 0.1667, 0.3847], ["Si", 0.5, 0.5, 0.3847], ["Si", 0.6667, 0.8333, 0.3847], ["Si", 0.5, 1.0, 0.3847], ["Si", 0.6667, 0.3333, 0.3847], ["Si", 0.8333, 0.6667, 0.3847], ["Si", 0.8333, 0.1667, 0.3847], ["C", 0.1667, 0.6667, 0.3707], ["C", 0.3333, 0.0, 0.3707], ["C", 0.1667, 0.1667, 0.3707], ["C", 0.3333, 0.5, 0.3707], ["C", 0.5, 0.8333, 0.3707], ["C", 0.5, 0.3333, 0.3707], ["C", 0.6667, 0.6667, 0.3707], ["C", 0.8333, 0.0, 0.3707], ["C", 0.6667, 0.1667, 0.3707], ["C", 0.8333, 0.5, 0.3707], ["C", 0.0, 0.8333, 0.3707], ["C", 0.0, 0.3333, 0.3707], ["H", 0.1667, 0.6667, 0.347], ["H", 0.3333, 0.0, 0.347], ["H", 0.1667, 0.1667, 0.347], ["H", 0.3333, 0.5, 0.347], ["H", 0.5, 0.8333, 0.347], ["H", 0.5, 0.3333, 0.347], ["H", 0.6667, 0.6667, 0.347], ["H", 0.8333, 0.0, 0.347], ["H", 0.6667, 0.1667, 0.347], ["H", 0.8333, 0.5, 0.347], ["H", 0.0, 0.8333, 0.347], ["H", 0.0, 0.3333, 0.347], ["Si", 0.0058, 0.502, 0.0008], ["Si", 0.162, 0.8313, 0.9993], ["Si", 0.9998, 0.9997, 0.999], ["Si", 0.1701, 0.3342, 0.9994], ["Si", 0.3329, 0.6707, 0.9998], ["Si", 0.3319, 0.163, 0.998], ["Si", 0.5001, 0.501, 0.0086], ["Si", 0.6631, 0.8347, 0.9967], ["Si", 0.5, 0.0027, 0.9997], ["Si", 0.6719, 0.3383, 0.9999], ["Si", 0.8354, 0.6639, 0.9994], ["Si", 0.8375, 0.1707, 0.9995], ["C", 0.1685, 0.6697, 0.0145], ["C", 0.3319, 0.9995, 0.0134], ["C", 0.1681, 0.166, 0.0131], ["C", 0.3337, 0.5024, 0.0143], ["C", 0.5013, 0.8358, 0.0133], ["C", 0.4994, 0.332, 0.0132], ["C", 0.668, 0.6693, 0.0126], ["C", 0.8315, 0.9991, 0.0125], ["C", 0.6687, 0.1695, 0.0133], ["C", 0.8361, 0.5008, 0.0146], ["C", 0.9975, 0.8331, 0.0139], ["C", 0.0038, 0.3336, 0.0142], ["Si", 0.1671, 0.6679, 0.0559], ["Si", 0.3325, 0.9994, 0.0554], ["Si", 0.1664, 0.1657, 0.0553], ["Si", 0.3324, 0.5004, 0.0568], ["Si", 0.5005, 0.8345, 0.0554], ["Si", 0.4995, 0.3318, 0.0564], ["Si", 0.6679, 0.6687, 0.0562], ["Si", 0.8327, 0.9998, 0.055], ["Si", 0.6675, 0.1672, 0.0555], ["Si", 0.8344, 0.5002, 0.056], ["Si", 0.9999, 0.8334, 0.0556], ["Si", 0.0003, 0.3328, 0.0558], ["C", 0.1667, 0.5, 0.0697], ["C", 0.3333, 0.8333, 0.0697], ["C", 0.1667, 1.0, 0.0697], ["C", 0.3333, 0.3333, 0.0697], ["C", 0.5, 0.6667, 0.0697], ["C", 0.5, 0.1667, 0.0697], ["C", 0.6667, 0.5, 0.0697], ["C", 0.8333, 0.8333, 0.0697], ["C", 0.6667, 1.0, 0.0697], ["C", 0.8333, 0.3333, 0.0697], ["C", 0.0, 0.6667, 0.0697], ["C", 0.0, 0.1667, 0.0697], ["Si", 0.1667, 0.5, 0.1118], ["Si", 0.3333, 0.8333, 0.1118], ["Si", 0.1667, 1.0, 0.1118], ["Si", 0.3333, 0.3333, 0.1118], ["Si", 0.5, 0.6667, 0.1118], ["Si", 0.5, 0.1667, 0.1118], ["Si", 0.6667, 0.5, 0.1118], ["Si", 0.8333, 0.8333, 0.1118], ["Si", 0.6667, 1.0, 0.1118], ["Si", 0.8333, 0.3333, 0.1118], ["Si", 0.0, 0.6667, 0.1118], ["Si", 0.0, 0.1667, 0.1118], ["C", 0.1667, 0.6667, 0.1258], ["C", 0.3333, 0.0, 0.1258], ["C", 0.1667, 0.1667, 0.1258], ["C", 0.3333, 0.5, 0.1258], ["C", 0.5, 0.8333, 0.1258], ["C", 0.5, 0.3333, 0.1258], ["C", 0.6667, 0.6667, 0.1258], ["C", 0.8333, 0.0, 0.1258], ["C", 0.6667, 0.1667, 0.1258], ["C", 0.8333, 0.5, 0.1258], ["C", 0.0, 0.8333, 0.1258], ["C", 0.0, 0.3333, 0.1258], ["Si", 0.1667, 0.6667, 0.1677], ["Si", 0.3333, 0.0, 0.1677], ["Si", 0.1667, 0.1667, 0.1677], ["Si", 0.3333, 0.5, 0.1677], ["Si", 0.5, 0.8333, 0.1677], ["Si", 0.5, 0.3333, 0.1677], ["Si", 0.6667, 0.6667, 0.1677], ["Si", 0.8333, 0.0, 0.1677], ["Si", 0.6667, 0.1667, 0.1677], ["Si", 0.8333, 0.5, 0.1677], ["Si", 0.0, 0.8333, 0.1677], ["Si", 0.0, 0.3333, 0.1677], ["C", 1.0, 0.5, 0.1815], ["C", 0.1667, 0.8333, 0.1815], ["C", 0.0, 0.0, 0.1815], ["C", 0.1667, 0.3333, 0.1815], ["C", 0.3333, 0.6667, 0.1815], ["C", 0.3333, 0.1667, 0.1815], ["C", 0.5, 0.5, 0.1815], ["C", 0.6667, 0.8333, 0.1815], ["C", 0.5, 1.0, 0.1815], ["C", 0.6667, 0.3333, 0.1815], ["C", 0.8333, 0.6667, 0.1815], ["C", 0.8333, 0.1667, 0.1815], ["Si", 1.0, 0.5, 0.2236], ["Si", 0.1667, 0.8333, 0.2236], ["Si", 0.0, 0.0, 0.2236], ["Si", 0.1667, 0.3333, 0.2236], ["Si", 0.3333, 0.6667, 0.2236], ["Si", 0.3333, 0.1667, 0.2236], ["Si", 0.5, 0.5, 0.2236], ["Si", 0.6667, 0.8333, 0.2236], ["Si", 0.5, 1.0, 0.2236], ["Si", 0.6667, 0.3333, 0.2236], ["Si", 0.8333, 0.6667, 0.2236], ["Si", 0.8333, 0.1667, 0.2236], ["C", 0.1667, 0.6667, 0.2376], ["C", 0.3333, 0.0, 0.2376], ["C", 0.1667, 0.1667, 0.2376], ["C", 0.3333, 0.5, 0.2376], ["C", 0.5, 0.8333, 0.2376], ["C", 0.5, 0.3333, 0.2376], ["C", 0.6667, 0.6667, 0.2376], ["C", 0.8333, 0.0, 0.2376], ["C", 0.6667, 0.1667, 0.2376], ["C", 0.8333, 0.5, 0.2376], ["C", 0.0, 0.8333, 0.2376], ["C", 0.0, 0.3333, 0.2376], ["H", 0.1667, 0.6667, 0.2613], ["H", 0.3333, 0.0, 0.2613], ["H", 0.1667, 0.1667, 0.2613], ["H", 0.3333, 0.5, 0.2613], ["H", 0.5, 0.8333, 0.2613], ["H", 0.5, 0.3333, 0.2613], ["H", 0.6667, 0.6667, 0.2613], ["H", 0.8333, 0.0, 0.2613], ["H", 0.6667, 0.1667, 0.2613], ["H", 0.8333, 0.5, 0.2613], ["H", 0.0, 0.8333, 0.2613], ["H", 0.0, 0.3333, 0.2613], ["O", 0.5732, 0.3391, 0.7564], ["O", 0.2731, 0.6018, 0.8896], ["Dy", 0.534, 0.3106, 0.81], ["Dy", 0.8527, 0.5287, 0.6694], ["O", 0.1163, 0.9186, 0.7056], ["Dy", 0.4434, 0.6112, 0.8137], ["O", 0.345, 0.1615, 0.9617], ["O", 0.9825, 0.4591, 0.8549], ["O", 0.8493, 0.9864, 0.702], ["O", 0.0958, 0.907, 0.8989], ["O", 0.7416, 0.274, 0.8128], ["Zr", 0.0692, 0.0781, 0.7055], ["O", 0.308, 0.2594, 0.7778], ["O", 0.66, 0.3472, 0.6434], ["Dy", 0.1348, 0.4647, 0.6766], ["O", 0.0145, 0.5032, 0.9655], ["O", 0.829, 0.1638, 0.6449], ["O", 0.4893, 0.4772, 0.6458], ["O", 0.5846, 0.5007, 0.7003], ["O", 0.8548, 0.5964, 0.9011], ["Zr", 0.3928, 0.1677, 0.7474], ["Dy", 0.8651, 0.4338, 0.932], ["O", 0.1488, 0.8311, 0.9633], ["Dy", 0.3983, 0.7445, 0.7381], ["Dy", 0.6728, 0.0341, 0.931], ["O", 0.2379, 0.8015, 0.7564], ["O", 0.235, 0.449, 0.8327], ["O", 0.6177, 0.554, 0.8038], ["Dy", 0.2086, 0.3647, 0.7463], ["O", 0.6154, 0.766, 0.7313], ["Dy", 0.439, 0.658, 0.9267], ["O", 0.6693, 0.2341, 0.9116], ["O", 0.6532, 0.8317, 0.6467], ["O", 0.8447, 0.1768, 0.9628], ["O", 0.8289, 0.6825, 0.6441], ["Dy", 0.2459, 0.8755, 0.8035], ["Dy", 0.0263, 0.7116, 0.7374], ["O", 0.3961, 0.5654, 0.7669], ["O", 0.8324, 0.9702, 0.9075], ["O", 0.0199, 0.6743, 0.8139], ["Dy", 0.6784, 0.0135, 0.6755], ["O", 0.1935, 0.2637, 0.8947], ["Dy", 0.6586, 0.5748, 0.8733], ["Dy", 0.434, 0.8349, 0.863], ["O", 0.4592, 0.8587, 0.6963], ["O", 0.3145, 0.5514, 0.7094], ["Dy", 0.506, 0.645, 0.6772], ["O", 0.4422, 0.1299, 0.706], ["Dy", 0.5093, 0.3087, 0.9288], ["Zr", 0.2108, 0.1021, 0.8739], ["Zr", 0.1402, 0.4121, 0.8728], ["O", 0.3072, 0.1864, 0.8345], ["Dy", 0.3157, 0.9365, 0.6765], ["Dy", 0.3114, 0.9498, 0.9318], ["Dy", 0.8042, 0.9422, 0.8588], ["O", 0.4433, 0.0825, 0.7862], ["Dy", 0.9788, 0.4395, 0.8044], ["O", 0.9987, 0.002, 0.9624], ["Dy", 0.6379, 0.0408, 0.799], ["O", 0.6522, 0.8292, 0.9601], ["O", 0.0129, 0.5651, 0.703], ["O", 0.3321, 0.6643, 0.9643], ["O", 0.025, 0.0623, 0.7479], ["O", 0.155, 0.3166, 0.6462], ["O", 0.3474, 0.1594, 0.6479], ["O", 0.6727, 0.3516, 0.9639], ["O", 0.5048, 0.0086, 0.645], ["O", 0.4344, 0.8188, 0.8108], ["Dy", 0.0256, 0.7014, 0.8643], ["O", 0.3276, 0.6417, 0.6466], ["O", 0.9598, 0.3146, 0.9036], ["O", 0.1555, 0.8203, 0.644], ["O", 0.2512, 0.8683, 0.8535], ["O", 0.9334, 0.4936, 0.7614], ["O", 0.769, 0.915, 0.7966], ["O", 0.8303, 0.6562, 0.9637], ["O", 0.1859, 0.3403, 0.9638], ["O", 0.0853, 0.9563, 0.7992], ["O", 0.4648, 0.8743, 0.9108], ["O", 0.6586, 0.0364, 0.8529], ["Dy", 0.8633, 0.7549, 0.8032], ["Dy", 0.7512, 0.2743, 0.8651], ["O", 0.0289, 0.1095, 0.8475], ["O", 0.7133, 0.3268, 0.6964], ["O", 0.6177, 0.3721, 0.8562], ["Dy", 0.8471, 0.3175, 0.7309], ["Dy", 0.9074, 0.8183, 0.9303], ["Dy", 0.0341, 0.194, 0.933], ["O", 0.7227, 0.079, 0.7519], ["O", 0.9965, 0.4908, 0.6429], ["O", 0.3727, 0.1312, 0.8998], ["O", 0.5001, 0.0082, 0.9634], ["Dy", 0.6029, 0.5615, 0.7486], ["O", 0.5354, 0.5199, 0.9152], ["O", 0.8565, 0.7635, 0.8527], ["O", 0.0534, 0.2883, 0.7862], ["Zr", 0.8, 0.9374, 0.7478], ["Zr", 0.1308, 0.1608, 0.8062], ["Zr", 0.5184, 0.3105, 0.6782], ["O", 0.0301, 0.2946, 0.7128], ["O", 0.5677, 0.72, 0.8587], ["O", 0.2799, 0.2415, 0.7175], ["O", 0.8355, 0.7362, 0.7542]]}, "structure_after_r2scan": {"lattice_angstrom": [[9.228, 5.328, 0.0], [-9.228, 5.328, 0.0], [0.0, 0.0, 45.05]], "sites_fractional": [["Si", 0.9993, 0.4984, 0.6069], ["Si", 0.1654, 0.8298, 0.6088], ["Si", 0.999, 0.9983, 0.6011], ["Si", 0.1636, 0.3308, 0.6106], ["Si", 0.3306, 0.6612, 0.61], ["Si", 0.3372, 0.1638, 0.611], ["Si", 0.4952, 0.4935, 0.6092], ["Si", 0.6618, 0.8303, 0.6097], ["Si", 0.5011, 0.0016, 0.6088], ["Si", 0.6659, 0.336, 0.6076], ["Si", 0.8288, 0.6703, 0.6085], ["Si", 0.8339, 0.1704, 0.6092], ["C", 0.1669, 0.6652, 0.5944], ["C", 0.3324, 0.9984, 0.5951], ["C", 0.1688, 0.1656, 0.5963], ["C", 0.3306, 0.4958, 0.5951], ["C", 0.4976, 0.8319, 0.5954], ["C", 0.4969, 0.3301, 0.5944], ["C", 0.6609, 0.6648, 0.5949], ["C", 0.8307, 0.9986, 0.5954], ["C", 0.6671, 0.1684, 0.5945], ["C", 0.8331, 0.5031, 0.5943], ["C", 0.9993, 0.8322, 0.5938], ["C", 1.0, 0.3316, 0.5942], ["Si", 0.1677, 0.6666, 0.5527], ["Si", 0.3337, 0.0, 0.5531], ["Si", 0.1681, 0.1672, 0.5525], ["Si", 0.3325, 0.4995, 0.5532], ["Si", 0.4989, 0.8322, 0.5532], ["Si", 0.4991, 0.3322, 0.5527], ["Si", 0.6645, 0.6657, 0.5529], ["Si", 0.832, 0.9994, 0.5521], ["Si", 0.6668, 0.1675, 0.5528], ["Si", 0.8329, 0.5004, 0.5526], ["Si", 1.0, 0.8326, 0.5517], ["Si", 0.0002, 0.3334, 0.5527], ["C", 0.1667, 0.5, 0.5386], ["C", 0.3333, 0.8333, 0.5386], ["C", 0.1667, 1.0, 0.5386], ["C", 0.3333, 0.3333, 0.5386], ["C", 0.5, 0.6667, 0.5386], ["C", 0.5, 0.1667, 0.5386], ["C", 0.6667, 0.5, 0.5386], ["C", 0.8333, 0.8333, 0.5386], ["C", 0.6667, 1.0, 0.5386], ["C", 0.8333, 0.3333, 0.5386], ["C", 0.0, 0.6667, 0.5386], ["C", 0.0, 0.1667, 0.5386], ["Si", 0.1667, 0.5, 0.4965], ["Si", 0.3333, 0.8333, 0.4965], ["Si", 0.1667, 1.0, 0.4965], ["Si", 0.3333, 0.3333, 0.4965], ["Si", 0.5, 0.6667, 0.4965], ["Si", 0.5, 0.1667, 0.4965], ["Si", 0.6667, 0.5, 0.4965], ["Si", 0.8333, 0.8333, 0.4965], ["Si", 0.6667, 1.0, 0.4965], ["Si", 0.8333, 0.3333, 0.4965], ["Si", 0.0, 0.6667, 0.4965], ["Si", 0.0, 0.1667, 0.4965], ["C", 0.1667, 0.6667, 0.4825], ["C", 0.3333, 0.0, 0.4825], ["C", 0.1667, 0.1667, 0.4825], ["C", 0.3333, 0.5, 0.4825], ["C", 0.5, 0.8333, 0.4825], ["C", 0.5, 0.3333, 0.4825], ["C", 0.6667, 0.6667, 0.4825], ["C", 0.8333, 0.0, 0.4825], ["C", 0.6667, 0.1667, 0.4825], ["C", 0.8333, 0.5, 0.4825], ["C", 0.0, 0.8333, 0.4825], ["C", 0.0, 0.3333, 0.4825], ["Si", 0.1667, 0.6667, 0.4406], ["Si", 0.3333, 0.0, 0.4406], ["Si", 0.1667, 0.1667, 0.4406], ["Si", 0.3333, 0.5, 0.4406], ["Si", 0.5, 0.8333, 0.4406], ["Si", 0.5, 0.3333, 0.4406], ["Si", 0.6667, 0.6667, 0.4406], ["Si", 0.8333, 0.0, 0.4406], ["Si", 0.6667, 0.1667, 0.4406], ["Si", 0.8333, 0.5, 0.4406], ["Si", 0.0, 0.8333, 0.4406], ["Si", 0.0, 0.3333, 0.4406], ["C", 1.0, 0.5, 0.4268], ["C", 0.1667, 0.8333, 0.4268], ["C", 0.0, 0.0, 0.4268], ["C", 0.1667, 0.3333, 0.4268], ["C", 0.3333, 0.6667, 0.4268], ["C", 0.3333, 0.1667, 0.4268], ["C", 0.5, 0.5, 0.4268], ["C", 0.6667, 0.8333, 0.4268], ["C", 0.5, 1.0, 0.4268], ["C", 0.6667, 0.3333, 0.4268], ["C", 0.8333, 0.6667, 0.4268], ["C", 0.8333, 0.1667, 0.4268], ["Si", 1.0, 0.5, 0.3847], ["Si", 0.1667, 0.8333, 0.3847], ["Si", 0.0, 0.0, 0.3847], ["Si", 0.1667, 0.3333, 0.3847], ["Si", 0.3333, 0.6667, 0.3847], ["Si", 0.3333, 0.1667, 0.3847], ["Si", 0.5, 0.5, 0.3847], ["Si", 0.6667, 0.8333, 0.3847], ["Si", 0.5, 1.0, 0.3847], ["Si", 0.6667, 0.3333, 0.3847], ["Si", 0.8333, 0.6667, 0.3847], ["Si", 0.8333, 0.1667, 0.3847], ["C", 0.1667, 0.6667, 0.3707], ["C", 0.3333, 0.0, 0.3707], ["C", 0.1667, 0.1667, 0.3707], ["C", 0.3333, 0.5, 0.3707], ["C", 0.5, 0.8333, 0.3707], ["C", 0.5, 0.3333, 0.3707], ["C", 0.6667, 0.6667, 0.3707], ["C", 0.8333, 0.0, 0.3707], ["C", 0.6667, 0.1667, 0.3707], ["C", 0.8333, 0.5, 0.3707], ["C", 0.0, 0.8333, 0.3707], ["C", 0.0, 0.3333, 0.3707], ["H", 0.1667, 0.6667, 0.347], ["H", 0.3333, 0.0, 0.347], ["H", 0.1667, 0.1667, 0.347], ["H", 0.3333, 0.5, 0.347], ["H", 0.5, 0.8333, 0.347], ["H", 0.5, 0.3333, 0.347], ["H", 0.6667, 0.6667, 0.347], ["H", 0.8333, 0.0, 0.347], ["H", 0.6667, 0.1667, 0.347], ["H", 0.8333, 0.5, 0.347], ["H", 0.0, 0.8333, 0.347], ["H", 0.0, 0.3333, 0.347], ["Si", 0.0057, 0.5015, 0.0004], ["Si", 0.163, 0.8321, 0.999], ["Si", 0.0002, 0.0014, 0.9987], ["Si", 0.1704, 0.3343, 0.9994], ["Si", 0.333, 0.6703, 1.0], ["Si", 0.3322, 0.1636, 0.9984], ["Si", 0.5001, 0.5017, 0.008], ["Si", 0.6637, 0.8357, 0.9967], ["Si", 0.5008, 0.0034, 0.9994], ["Si", 0.6714, 0.3388, 0.0001], ["Si", 0.8362, 0.6644, 0.9989], ["Si", 0.8375, 0.171, 0.9997], ["C", 0.1681, 0.6696, 0.0143], ["C", 0.3327, 0.9997, 0.0133], ["C", 0.1681, 0.1663, 0.0132], ["C", 0.3337, 0.5024, 0.0144], ["C", 0.5015, 0.8363, 0.0132], ["C", 0.4994, 0.3329, 0.0134], ["C", 0.6687, 0.6698, 0.0124], ["C", 0.832, 0.9998, 0.0125], ["C", 0.6688, 0.17, 0.0133], ["C", 0.8366, 0.5014, 0.0144], ["C", 0.9982, 0.8342, 0.0133], ["C", 0.004, 0.3339, 0.0142], ["Si", 0.167, 0.6679, 0.0557], ["Si", 0.3324, 0.9992, 0.0553], ["Si", 0.1663, 0.1656, 0.0552], ["Si", 0.3324, 0.5002, 0.0567], ["Si", 0.5005, 0.8346, 0.0552], ["Si", 0.4994, 0.3322, 0.0565], ["Si", 0.6677, 0.6683, 0.056], ["Si", 0.8326, 0.9998, 0.0549], ["Si", 0.6676, 0.1673, 0.0554], ["Si", 0.8346, 0.5003, 0.0558], ["Si", 1.0, 0.8334, 0.0552], ["Si", 0.0004, 0.3328, 0.0557], ["C", 0.1667, 0.5, 0.0697], ["C", 0.3333, 0.8333, 0.0697], ["C", 0.1667, 1.0, 0.0697], ["C", 0.3333, 0.3333, 0.0697], ["C", 0.5, 0.6667, 0.0697], ["C", 0.5, 0.1667, 0.0697], ["C", 0.6667, 0.5, 0.0697], ["C", 0.8333, 0.8333, 0.0697], ["C", 0.6667, 1.0, 0.0697], ["C", 0.8333, 0.3333, 0.0697], ["C", 0.0, 0.6667, 0.0697], ["C", 0.0, 0.1667, 0.0697], ["Si", 0.1667, 0.5, 0.1118], ["Si", 0.3333, 0.8333, 0.1118], ["Si", 0.1667, 1.0, 0.1118], ["Si", 0.3333, 0.3333, 0.1118], ["Si", 0.5, 0.6667, 0.1118], ["Si", 0.5, 0.1667, 0.1118], ["Si", 0.6667, 0.5, 0.1118], ["Si", 0.8333, 0.8333, 0.1118], ["Si", 0.6667, 1.0, 0.1118], ["Si", 0.8333, 0.3333, 0.1118], ["Si", 0.0, 0.6667, 0.1118], ["Si", 0.0, 0.1667, 0.1118], ["C", 0.1667, 0.6667, 0.1258], ["C", 0.3333, 0.0, 0.1258], ["C", 0.1667, 0.1667, 0.1258], ["C", 0.3333, 0.5, 0.1258], ["C", 0.5, 0.8333, 0.1258], ["C", 0.5, 0.3333, 0.1258], ["C", 0.6667, 0.6667, 0.1258], ["C", 0.8333, 0.0, 0.1258], ["C", 0.6667, 0.1667, 0.1258], ["C", 0.8333, 0.5, 0.1258], ["C", 0.0, 0.8333, 0.1258], ["C", 0.0, 0.3333, 0.1258], ["Si", 0.1667, 0.6667, 0.1677], ["Si", 0.3333, 0.0, 0.1677], ["Si", 0.1667, 0.1667, 0.1677], ["Si", 0.3333, 0.5, 0.1677], ["Si", 0.5, 0.8333, 0.1677], ["Si", 0.5, 0.3333, 0.1677], ["Si", 0.6667, 0.6667, 0.1677], ["Si", 0.8333, 0.0, 0.1677], ["Si", 0.6667, 0.1667, 0.1677], ["Si", 0.8333, 0.5, 0.1677], ["Si", 0.0, 0.8333, 0.1677], ["Si", 0.0, 0.3333, 0.1677], ["C", 1.0, 0.5, 0.1815], ["C", 0.1667, 0.8333, 0.1815], ["C", 0.0, 0.0, 0.1815], ["C", 0.1667, 0.3333, 0.1815], ["C", 0.3333, 0.6667, 0.1815], ["C", 0.3333, 0.1667, 0.1815], ["C", 0.5, 0.5, 0.1815], ["C", 0.6667, 0.8333, 0.1815], ["C", 0.5, 1.0, 0.1815], ["C", 0.6667, 0.3333, 0.1815], ["C", 0.8333, 0.6667, 0.1815], ["C", 0.8333, 0.1667, 0.1815], ["Si", 1.0, 0.5, 0.2236], ["Si", 0.1667, 0.8333, 0.2236], ["Si", 0.0, 0.0, 0.2236], ["Si", 0.1667, 0.3333, 0.2236], ["Si", 0.3333, 0.6667, 0.2236], ["Si", 0.3333, 0.1667, 0.2236], ["Si", 0.5, 0.5, 0.2236], ["Si", 0.6667, 0.8333, 0.2236], ["Si", 0.5, 1.0, 0.2236], ["Si", 0.6667, 0.3333, 0.2236], ["Si", 0.8333, 0.6667, 0.2236], ["Si", 0.8333, 0.1667, 0.2236], ["C", 0.1667, 0.6667, 0.2376], ["C", 0.3333, 0.0, 0.2376], ["C", 0.1667, 0.1667, 0.2376], ["C", 0.3333, 0.5, 0.2376], ["C", 0.5, 0.8333, 0.2376], ["C", 0.5, 0.3333, 0.2376], ["C", 0.6667, 0.6667, 0.2376], ["C", 0.8333, 0.0, 0.2376], ["C", 0.6667, 0.1667, 0.2376], ["C", 0.8333, 0.5, 0.2376], ["C", 0.0, 0.8333, 0.2376], ["C", 0.0, 0.3333, 0.2376], ["H", 0.1667, 0.6667, 0.2613], ["H", 0.3333, 0.0, 0.2613], ["H", 0.1667, 0.1667, 0.2613], ["H", 0.3333, 0.5, 0.2613], ["H", 0.5, 0.8333, 0.2613], ["H", 0.5, 0.3333, 0.2613], ["H", 0.6667, 0.6667, 0.2613], ["H", 0.8333, 0.0, 0.2613], ["H", 0.6667, 0.1667, 0.2613], ["H", 0.8333, 0.5, 0.2613], ["H", 0.0, 0.8333, 0.2613], ["H", 0.0, 0.3333, 0.2613], ["O", 0.5815, 0.3519, 0.7565], ["O", 0.2745, 0.6226, 0.8924], ["Dy", 0.5334, 0.3205, 0.8093], ["Dy", 0.8637, 0.5439, 0.6697], ["O", 0.1265, 0.9337, 0.7069], ["Dy", 0.4448, 0.6276, 0.8134], ["O", 0.3462, 0.1636, 0.962], ["O", 0.9778, 0.4758, 0.8568], ["O", 0.8568, 0.9968, 0.7029], ["O", 0.0904, 0.9189, 0.8987], ["O", 0.7497, 0.2882, 0.8134], ["Zr", 0.0762, 0.0892, 0.7068], ["O", 0.3131, 0.2674, 0.7773], ["O", 0.6673, 0.3552, 0.6438], ["Dy", 0.1361, 0.4698, 0.6766], ["O", 0.0135, 0.5006, 0.9651], ["O", 0.831, 0.1653, 0.6448], ["O", 0.4913, 0.4809, 0.6456], ["O", 0.5817, 0.5111, 0.7006], ["O", 0.8514, 0.6121, 0.901], ["Zr", 0.4019, 0.1794, 0.747], ["Dy", 0.8605, 0.4537, 0.933], ["O", 0.1528, 0.8346, 0.9629], ["Dy", 0.3988, 0.7512, 0.7372], ["Dy", 0.6767, 0.0564, 0.9298], ["O", 0.2459, 0.812, 0.7568], ["O", 0.2296, 0.4975, 0.8338], ["O", 0.6175, 0.5641, 0.8032], ["Dy", 0.2117, 0.375, 0.7468], ["O", 0.6189, 0.7808, 0.7322], ["Dy", 0.4526, 0.681, 0.9278], ["O", 0.6647, 0.2496, 0.9116], ["O", 0.6556, 0.8356, 0.6465], ["O", 0.8447, 0.1765, 0.9631], ["O", 0.8298, 0.689, 0.6438], ["Dy", 0.2527, 0.8863, 0.8035], ["Dy", 0.0342, 0.7244, 0.7383], ["O", 0.3984, 0.5758, 0.7667], ["O", 0.8283, 0.9793, 0.907], ["O", 0.0244, 0.6848, 0.8147], ["Dy", 0.6823, 0.0146, 0.6753], ["O", 0.1827, 0.2751, 0.892], ["Dy", 0.6571, 0.5834, 0.8732], ["Dy", 0.4335, 0.8435, 0.8635], ["O", 0.4605, 0.8639, 0.6955], ["O", 0.3173, 0.5583, 0.7092], ["Dy", 0.5042, 0.6488, 0.6764], ["O", 0.451, 0.1434, 0.7055], ["Dy", 0.5054, 0.3199, 0.9296], ["Zr", 0.2067, 0.1119, 0.8727], ["Zr", 0.1394, 0.437, 0.8748], ["O", 0.3043, 0.1914, 0.8329], ["Dy", 0.3214, 0.9477, 0.676], ["Dy", 0.314, 0.9635, 0.9319], ["Dy", 0.8019, 0.9484, 0.8583], ["O", 0.451, 0.0943, 0.786], ["Dy", 0.9918, 0.4541, 0.8061], ["O", 0.9993, 0.0075, 0.962], ["Dy", 0.6442, 0.056, 0.7995], ["O", 0.6551, 0.8305, 0.9599], ["O", 0.0274, 0.5856, 0.7031], ["O", 0.3329, 0.6629, 0.9645], ["O", 0.0322, 0.0811, 0.7497], ["O", 0.1565, 0.321, 0.6464], ["O", 0.3525, 0.1635, 0.6478], ["O", 0.6698, 0.3538, 0.9642], ["O", 0.5081, 0.0109, 0.6449], ["O", 0.4425, 0.8352, 0.8112], ["Dy", 0.0262, 0.7163, 0.8646], ["O", 0.3278, 0.644, 0.6463], ["O", 0.9541, 0.3267, 0.9047], ["O", 0.1565, 0.8246, 0.6443], ["O", 0.2539, 0.8828, 0.854], ["O", 0.9492, 0.5073, 0.7622], ["O", 0.7762, 0.926, 0.7969], ["O", 0.8339, 0.6563, 0.9629], ["O", 0.1873, 0.3393, 0.9638], ["O", 0.0871, 0.9519, 0.7952], ["O", 0.47, 0.8919, 0.9106], ["O", 0.6605, 0.0488, 0.8532], ["Dy", 0.8643, 0.7582, 0.8028], ["Dy", 0.7509, 0.2878, 0.8652], ["O", 0.0269, 0.0991, 0.8447], ["O", 0.723, 0.3526, 0.6978], ["O", 0.615, 0.3816, 0.8555], ["Dy", 0.85, 0.3298, 0.7321], ["Dy", 0.9007, 0.8268, 0.9302], ["Dy", 0.0323, 0.2025, 0.9327], ["O", 0.7318, 0.0945, 0.7528], ["O", 0.9966, 0.4933, 0.6431], ["O", 0.3654, 0.1461, 0.9004], ["O", 0.5024, 0.012, 0.9631], ["Dy", 0.6046, 0.5734, 0.7486], ["O", 0.5368, 0.5325, 0.9154], ["O", 0.8535, 0.7688, 0.852], ["O", 0.0643, 0.3009, 0.7877], ["Zr", 0.8035, 0.9494, 0.7485], ["Zr", 0.1256, 0.1531, 0.8029], ["Zr", 0.5254, 0.3246, 0.6779], ["O", 0.0314, 0.3066, 0.7135], ["O", 0.5683, 0.7304, 0.8586], ["O", 0.2846, 0.2525, 0.7178], ["O", 0.837, 0.7443, 0.7537]]}, "definitions": "The barrier for holes is the channel's valence edge less the insulator's, and that for electrons is the insulator's conduction edge less the channel's. By our own rule, the glass's valence edge passes over one filled level for every 20 anions, which in oxides usually puts it 0.2 to 0.7 eV under the highest, and with nitrogen can put it further. Its conduction edge passes over up to as many empty levels that are spread over fewer than ten atoms.", "notes_on_the_results": {"caveats": ["Half or more of this design's stacks partly crystallised, so its mean barriers aren't those of a wholly amorphous insulator."]}, "run_times": ["r²SCAN and HSE06 on the channel's crystal in our DFT code (8 atoms): 8 s on 16 vCPUs (Intel Xeon).", "melt, quench and vibrations of the glass with PET-MAD, 6 runs (104 atoms): 1,072 to 2,290 s each on 4 vCPUs (AMD EPYC, Intel Xeon).", "r²SCAN relaxation of the glass in our DFT code, 6 runs (104 atoms): 164 to 837 s each on 16 vCPUs (Intel Xeon).", "levels of the glass in our DFT code, once with HSE06 and twice with dielectric-dependent PBE0, 6 runs (104 atoms): 377 to 529 s each on 16 vCPUs (Intel Xeon).", "melt and quench of the insulator on the channel with PET-MAD, 10 runs (271 atoms): 1,021 to 1,527 s each on 16 vCPUs (AMD EPYC, Intel Xeon).", "r²SCAN relaxation of the stack in our DFT code, 10 runs (367 atoms): 317 to 722 s each on 16 vCPUs (Intel Xeon)."]}